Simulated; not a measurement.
{"formula": "Ir3InB", "space_group": "Pm-3m", "property": "optical response and colour of a metal", "method": {"name": "r²SCAN", "program": "dft", "known_error": "In our tests on 21 metals, its reflectance near 633 nm missed the measured one by 4 percentage points in the median, but by 19 to 28 in copper, TiN and AuAl₂, and in an earlier test by 38 in VN."}, "notes": ["The spectrum is that of independent particles, without local fields or spin–orbit coupling. The free electrons' damping isn't calculated, but taken as 0.1 eV. The transitions between bands are smeared by 0.1 eV, and their lifetimes, which would smooth peaks and dips, are left out.", "A reflectance is a flat surface's at normal incidence, and the colour is that of its mirror reflection in daylight. They and ε are means over polarisations. The film is free-standing and has that mean ε, and the sunlight is AM1.5G. The sphere is far smaller than the wavelength, and a value for a range is a mean over photon energy. The dip is the lowest clear local minimum from 390 to 750 nm, and its place is only rough.", "The lowest plasmon is taken as the first energy at which ε₁ rises through zero with an ε₂ under 2, or under 5 if that zero is sharp. The strongest peak of energy loss can lie far higher. Over 8 eV ε₁ often grazes zero, so the plasmon can be many eV wide, and another zero could have counted. Its energy hasn't been tested against measurement."], "values": {"unscreened_plasma_energy_of_free_electrons_eV": 3.95, "lowest_plasmon_eV": 19.01, "interband_onset_eV": null, "reflectance_percent": {"450 nm": 50, "550 nm": 58, "633 nm": 49, "650 nm": 50}, "permittivity_at_633_nm": {"ε1": 11, "ε2": 21}, "dip_in_reflectance": {"wavelength_nm": 630, "reflectance_percent": 49}, "interband_ε2": {"0.5 eV": 18, "0.75 eV": 13, "1 eV": 13, "1.25 eV": 14, "1.5 eV": 25, "2 eV": 21, "3 eV": 15, "5 eV": 8.7}, "colour_CIELAB": {"L*": 79, "a*": -6, "b*": 5, "C*": 8}, "sunlight_absorbed_by_an_opaque_piece_percent": 48, "daylight_through_a_10_nm_film_percent": 17, "absorption_of_a_small_sphere_in_water_um2_per_um3": {"400 to 700 nm": 12, "700 to 1350 nm": 3.4}, "mean_interband_ε2_from_800_to_2500_nm": 16}, "structure": {"cell": {"a": 4.14}, "sites": [["Ir", "3c", 0, 0.5, 0.5], ["In", "1a", 0, 0, 0], ["B", "1b", 0.5, 0.5, 0.5]], "relaxed_in": "r²SCAN", "starting_structure": "a calculated one from the Alexandria database"}, "ground_state": {"method": "r²SCAN", "program": "dft", "energy_above_hull_meV_per_atom": 106, "magnetic_order": "none"}, "notes_on_the_results": {"notes": ["The mean ε₁ first rises through zero at 0.76 eV, but with an ε₂ of 16 that is too damped to count as a plasmon. The lowest zero that is sharp, or has little loss, is the plasmon at 19.01 eV.", "Up to 8 eV, the mean ε₂ of the transitions between bands has local peaks of 18 at 0.6 eV, 32 at 1.6 eV, 30 at 2.2 eV and 13 at 6.6 eV. It is already over 1 at 0.3 eV, the lowest energy that is looked at, so no onset is given. A clear window, in which it stays under 1 just above the plasmon, is looked for only where the plasmon lies under 5 eV.", "Between 0.5 and 5 eV, a small sphere of it in water absorbs with its most prominent peak at 4.69 eV, where its cross-section for each volume is 47 μm² per μm³ and ε is 0.77 + 8.6i. The sphere's plasmon needs ε₁ near −3.5 and a small ε₂."]}, "run_times": {"this_property": ["r²SCAN single point with independent-particle optics (5 atoms, 864 k-points, 72 bands, k·p interpolation between the k-points): 48 s on 4 vCPUs (Intel Xeon)."]}}